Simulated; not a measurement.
{"property": "adsorption energy", "adsorbate": "IMe", "adsorbate_name": "1,3-dimethylimidazol-2-ylidene", "adsorbate_formula": "C5H8N2", "surface": "dried amorphous SiO₂, with strained, exposed Si and 1.4 free OH per nm²", "series": ["Adsorption of IMe on amorphous SiO₂, changing how the surface is ended"], "definition": "The energy of the slab with one adsorbate, less those of the relaxed clean slab and the free adsorbate, so that a negative one means binding. It has no zero-point, thermal or spin–orbit term.", "method": "Plane-wave PAW DFT, with a dipole correction and Gaussian smearing of 0.01 eV, extrapolated to none. r²SCAN+rVV10 relaxed the slabs at a cutoff of 570 eV with the Γ point. rev-vdW-DF2, RPBE-D3, HSE06-D3 and ωB97M-V are self-consistent single points on those structures, at 510 eV (570 for ωB97M-V). D3 is the dftd3 library's, with zero damping for RPBE and Becke–Johnson damping for HSE06. The free adsorbate is in a box, at Γ, relaxed from a conformer that the learned potential OrbMol chose. The DFT code's cutoffs are the middle of a smooth edge, and its single points have its search for lower electronic states. The slab's runs have no spin, and that with the adsorbate was tested for a magnetic state.", "slab": "The slab was cut from a glass that the learned potential PET-MAD-S 1.6 quenched from the melt, and that r²SCAN+rVV10 relaxed to zero stress. Its lower part is held, and the cut bonds there are capped with H or OH. That potential chose which silanols to condense, and annealed the top, and r²SCAN+rVV10 then chose among several forms. Its cell has 58 O, 29 Si and 8 H, and one adsorbate on one side, which is 0.69 per nm².", "search": "The learned potential PET-MAD with D3 and another learned potential proposed poses from 240 starts and 48 further moves. DFT took a few steps in 10 trials, and went on to relax 3. The search was for the whole molecule, and didn't look for its reactions, whose products may lie much lower. Starts were put in contact, so a barrier may lie between the gas and a structure here.", "known_errors": "Against 14 measured energies of small molecules on hydroxylated silica, r²SCAN+rVV10 failed our check. It missed them by 0.51 eV on average (95% of their mean), mostly binding too strongly, and changes between like cases by 0.30 eV (326%). The other methods' errors in the energies were 83% in rev-vdW-DF2, 78% in RPBE-D3, 101% in HSE06-D3 and 93% in ωB97M-V. All but one of those cases set a powder against the best site of a small patch of glass, which has deep hollows and strained Si. They leave out additions across a Si–O bond, by a rule made after the first results. On quartz, the one crystal, r²SCAN+rVV10's error was 5%. In 76 adsorptions of molecules on silicon and, less often, its oxide and nitride, mostly weak ones, the mean differences from our values corrected to CCSD(T) were 8% (0.05 eV) for r²SCAN+rVV10, 10% for rev-vdW-DF2, 12% for ωB97M-V, 15% for RPBE-D3 and 17% for HSE06-D3. In 70 random cases, two searches that were at least as thorough as this one differed by over 0.05 eV in five (by up to 1.2 eV, or about 50%), and in a sixth only one of them found a minimum with the molecule whole. So a lower structure is missed in a few per cent or more. In 25 cases, 1.3 to 2 times the area moved the energy by 0.02 eV on average (1%), and 0.19 at most. In 27 cases on nine crystalline faces, a slab half as thick again moved it by 0.01 eV on average (1%) and 0.08 at most, but on rutile TiO₂(110) the thickness moved it by up to 0.3 eV (12%). ", "notes": ["This is one patch of 1.5 nm² of one glass, whose sites differ from each other and from other patches'. It has strained small rings, and hollows about 5 Å deep. Its two silanols are a vicinal pair, with no hydrogen bond. One top Si is strongly flattened, and may be unusually reactive.", "The energies here count from a higher, metastable form."], "in_r²SCAN+rVV10": {"geometry": {"about": "A bond here is a distance within 0.4 Å of the sum of two covalent radii, or 0.3 Å with H.", "binding": "1 of its C is bonded to 1 Si of the surface.", "bonds_to_the_surface": {"adsorbate C (which had bonds to 2 N) to surface Si (which had bonds to 4 O)": {"ang": [1.91], "bond_index_ICOBI": [0.68]}}, "height_of_its_lowest_C_over_the_outermost_O_ang": 0.47, "its_most_changed_bonds_free_and_adsorbed_ang": {"C–N": [[1.364, 1.347], [1.446, 1.462], [1.364, 1.349], [1.446, 1.46]]}, "angles_free_and_adsorbed_deg": {"at its bonded C": [[101.7], [106.0]]}, "largest_move_in_the_slab_but_for_H_ang": {"O": 0.39}, "shortest_distance_to_its_periodic_images_ang": 6.11}, "parts_of_the_energy_eV": {"straining_the_slab": 1.42, "straining_the_adsorbate": 0.14, "between_its_periodic_images_without_the_slab": 0.0, "joining_the_two_in_those_shapes": -4.42}, "rVV10's_term_within_the_whole_eV": -0.36, "bader_charges_e": {"net_on_the_adsorbate's_atoms": 0.1, "at_its_closest_bonds_before_and_after": {"adsorbate C (which had bonds to 2 N)": [0.79, 0.57], "surface Si (which had bonds to 4 O)": [3.31, 3.3]}}, "dipole_of_the_free_adsorbate_debye": 2.51, "shift_of_the_vacuum_level_on_adsorption_eV": -1.47, "structure": {"about": "In Å, from the slab's nearest atom, with z along the outward normal.", "cell_ang": [[12.048, 0.0, 0.0], [-0.184, 12.041, 0.0], [0.0, 0.0, 31.0]], "adsorbate": ["C 0.14 -2.69 2.04", "N 0.72 -1.41 2.46", "C 1.39 -1.24 3.65", "C 1.84 0.04 3.66", "N 1.43 0.62 2.49", "C 1.70 2.01 2.12", "C 0.74 -0.27 1.74", "H 0.92 -3.33 1.64", "H -0.32 -3.16 2.90", "H -0.61 -2.51 1.27", "H 1.49 -2.04 4.36", "H 2.41 0.58 4.40", "H 0.88 2.65 2.42", "H 2.62 2.32 2.61", "H 1.82 2.08 1.04"], "nearest_atoms_of_the_slab": ["Si 0.00 0.00 0.00", "O -1.55 -0.82 0.07", "O 0.99 0.98 -0.98", "O 2.86 -4.71 0.91", "O 0.93 -1.40 -0.55", "O -0.74 1.49 0.50", "O 2.67 4.76 1.45", "H 3.59 4.94 1.67", "O 0.56 -6.45 0.70", "Si 2.14 -6.17 0.49", "O -1.81 -5.60 1.09", "O -1.81 3.81 0.78", "O 3.08 -3.03 -1.00", "Si 1.05 1.72 -2.40", "Si -3.14 -0.43 -0.13", "Si 4.01 -3.95 -0.06", "H -2.69 -5.39 0.77", "O 2.39 2.61 -2.55", "O -1.17 -2.13 -2.36", "Si 2.11 -1.84 -1.56", "Si -2.08 2.28 0.15"]}}, "orbital_levels_from_the_vacuum_eV": {"about": "A thin slab's edges differ from a thick crystal's, and may be those of either face. An empty level within 1.2 eV of the vacuum is left out.", "r²SCAN+rVV10": {"clean_slab_over_the_whole_zone": {"highest_filled": -8.0, "lowest_empty": -2.19}, "free_adsorbate": {"highest_filled": -5.04}, "with_the_adsorbate_on_the_mesh": {"highest_filled": -6.02, "shares_of_those_on_the_adsorbate": [0.03]}}, "HSE06": {"clean_slab_over_the_whole_zone": {"highest_filled": -8.93, "lowest_empty": -2.01}, "free_adsorbate": {"highest_filled": -5.76}, "with_the_adsorbate_on_the_mesh": {"highest_filled": -6.82, "shares_of_those_on_the_adsorbate": [0.67]}}}, "runs_below": "They are those on the slab with its adsorbate, and any that ran out of memory. The references' had like inputs, and are left out with their warnings. The first steps were stopped after six on purpose, which the DFT code can call a failure.", "run_times": ["relaxations with a learned potential, and not DFT (110 atoms): 54 s on one shared H100.", "search for poses with the learned potential PET-MAD-S 1.6.0 and D3 (110 atoms): 1,372 s on 16 vCPUs (AMD EPYC).", "r²SCAN+rVV10 first steps from several poses in the DFT code, 3 runs (110 atoms): 174 to 346 s each on 8 vCPUs (AMD EPYC).", "r²SCAN+rVV10 relaxation, 3 runs (110 atoms): 35 to 551 s each on 8 vCPUs (AMD EPYC, Intel Xeon).", "r²SCAN+rVV10 single point (110 atoms): 416 s on 8 vCPUs (Intel Xeon).", "rev-vdW-DF2 and RPBE single points (110 atoms): 70 s on 8 vCPUs (Intel Xeon).", "HSE06 single point (110 atoms): 307 s on 8 vCPUs (AMD EPYC).", "run in the DFT code that needed more memory: 509 s on 8 vCPUs (Intel Xeon).", "ωB97M-V single point (110 atoms): 262 s on 16 vCPUs (AMD EPYC)."]}